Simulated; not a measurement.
{"formula": "CdSO4·H2O", "space_group": "P2_1/c", "property": "point defect", "of": {"defect": "Pr on Cd's site"}, "method": {"name": "r²SCAN supercell at one k-point, searched from several starting structures in PBEsol, corrected for its size, and set against HSE06's band edges, with the 4f electrons of Pr held in the core, as many as Pr³⁺ has", "program": "VASP 6.6.1, with our DFT code for the band edges and the permittivity, and pydefect 0.10.1 for the correction", "known_error": "This sort of defect wasn't checked systematically, but donors' levels deeper than 0.1 eV were 0.4 eV from measured ones on average, and anion vacancies' 0.6 eV; any level at which the 4f shell of Pr gains or loses an electron is missing, and so is any charge that needs one; formation energies were 0.5 eV off for Schottky and Frenkel pairs, nearly all in halides, and a like calculation of neutral oxygen vacancies was 0.8 eV off."}, "notes": ["Charges from +1 to −1 were calculated, in a supercell of 108 atoms whose images lie 10.6 Å apart. There, at one mean-value k-point, away from Γ, VASP relaxed ten defect structures with PBEsol, and then, with r²SCAN, the best at each charge that the defect held. A relaxation stops, often at its first step in the second functional, once it is predicted to gain under 4 meV more in the first or 8 meV in the second, and that gain is counted. One that runs out of steps may have up to 50 meV left. The size correction (after Kumagai and Oba) uses a static permittivity of 6.5 to 7.8 by axis.", "Only the nearest neighbours are listed, so longer bonds may be left out.", "The remaining notes are on the crystal's structure and ground state.", "The gap in r²SCAN is typically 20 to 30% too narrow, by our tests."], "caution": "Some of these results are doubtful; see the notes after them.", "values": {"stable_charges": null, "transition_levels": null, "formation_energy_with_fermi_level_at_valence_band_top_eV": null, "formation_energy_with_fermi_level_in_mid_gap_eV": null}, "structure": {"cell": {"a": 7.646, "b": 7.438, "c": 8.168, "beta": 122.5}, "sites": [["Cd", "4e", 0.2162, 0.2389, 0.4547], ["H", "4e", 0.2071, 0.5199, 0.6908], ["H", "4e", 0.4267, 0.0696, 0.3003], ["S", "4e", 0.2562, 0.6185, 0.2425], ["O", "4e", 0.1135, 0.7356, 0.6148], ["O", "4e", 0.1328, -0.0001, 0.7885], ["O", "4e", 0.2771, 0.098, 0.235], ["O", "4e", 0.3302, 0.5142, 0.1349], ["O", "4e", 0.4351, 0.6979, 0.4161]], "relaxed_in": "r²SCAN", "starting_structure": "a calculated one from the Materials Project"}, "ground_state": {"method": "r²SCAN", "program": "our DFT code", "energy_above_hull_meV_per_atom": 0, "magnetic_order": "none"}, "notes_on_the_results": {"notes": ["The band edges are HSE06's, by our DFT code, 5.6 eV apart. Aligned by the mean electrostatic potential, HSE06's valence-band top lies 0.81 eV below r²SCAN's, and its conduction-band bottom 0.42 eV above r²SCAN's, whose gap is 4.39 eV with the supercell's settings. Unless it is said below, a deep level stays put while those edges move, so its depth changes by that edge's shift.", "The defect's levels aren't settled, since at a charge of −1 the whole cell rearranged. Started from the same rearrangement, the perfect supercell gains nothing that matters in PBEsol, so the rearrangement is the defect's own, and reaches too far for this cell.", "The study goes on without counting those runs of the defect, so none of the numbers below is settled. That leaves no calculated state at a charge of −1, though one there may be stable. It may lie far lower, so any formation energy below may be far too high, and any charge beyond those that were calculated is a guess. As the Fermi level rises through the gap, the defect's charge goes from +1 to 0. (+1/0) lies 4.80 eV above the valence-band top and 0.82 eV below the conduction-band bottom: its electron traps itself on a single Cd (one with 6 O neighbours). That comes from the closed shell's own orbital, counted from the band edge, which avoids the self-interaction that spreads such a carrier. This level moves with that edge, so HSE06's shift is no part of its depth.", "At a charge of +1, it has 7 O at 2.36 to 2.58 Å, where Cd had 6 O at 2.26 to 2.41 Å. At a charge of 0 the defect has the trapped electron. 61% of its orbital is on one Cd, with 6% on one O nearby. The Cd's 6 bonds to O, of 2.27 to 2.39 Å, lengthen by between 0.21 and 0.30 Å.", "Formation energy, not settled: 0.46 eV with the Fermi level in mid-gap (−2.35 eV at the valence-band top and 2.45 eV at the conduction-band bottom), under the conditions of growth that favour the defect most, with chemical potentials, counted from the elements at 0 K, of −7.34 eV for Pr and −0.99 eV for Cd, in equilibrium with H₂ gas at 1000 K and 1 bar and solid Pr(SO₄)(OH) from the Materials Project. Where the energy is below zero, the defect would form until it had moved the Fermi level. The competing phases have Pr only as trivalent, so a real phase with another valence could raise the defect's least cost.", "At a charge of 0 the defect can capture a hole from the valence-band top, which frees 4.80 eV. Its luminescence isn't settled, since its levels aren't, so these numbers are only for information. The atoms then move, by 6.5 amu^½ Å in mass-weighted distance, and give 1.48 eV to phonons, so the emission peaks at 3.32 eV. Of that relaxation, 0.36 eV is the correction for the cell's size, mostly for the ions' polarisation beyond it. The motion and its forces are only those within the cell. By the forces that set off that motion, the phonons' mean energy is 71 meV, and so the Huang–Rhys factor is 21. That makes the band 0.76 eV wide at half its height in the cold, and 0.81 eV at 300 K. The two states' parabolas cross 1.9 eV up, which is the classical barrier to capture without light. Any error in HSE06's gap passes into these energies.", "At a charge of −1 at least one starting structure didn't settle, or rearranged the whole cell, and is left out. The 4f electrons of Pr are held in the core, so any band edge, level or trapping that they would bring is left out. At a charge of −1 the extra electrons spread widely from each of the search's usual starting structures that settled in PBEsol, whose conduction band lies too low. So four distorted starting structures were relaxed again at a k-point where that band lies 0.55 eV higher. The lowest structure that kept those electrons localised is the best at that charge back at the usual k-point, but its distortion reaches too far for this cell. A DX centre isn't ruled out.", "These further numbers aren't settled. A state at a charge of −1 isn't counted, since the whole cell rearranged. If it is counted, then by r²SCAN's own states, at +1 and −1, without the trapped one, (+1/−1) lies 0.36 eV below the conduction-band bottom."]}, "run_times": {"this_property": ["Our DFT code, r²SCAN single point (36 atoms, 3×3×3 k-mesh): 8 s on 4 vCPUs (AMD EPYC).", "Our DFT code, HSE06 single point (36 atoms, 20 k-points): 95 s on 16 vCPUs (AMD EPYC).", "Our DFT code, r²SCAN single point with band energies (36 atoms, 48 k-points, bands at 4 k-points): 8 s on 16 vCPUs (AMD EPYC).", "Our DFT code, r²SCAN DFPT Γ-point phonons, permittivity and Born charges with their ground state (36 atoms, 3×3×3 k-mesh, further k-points of its own for the field's response): 82 s on 16 vCPUs (AMD EPYC).", "pydefect, finite-size charge corrections, 19 runs: 2 to 9 s each on 4 vCPUs (Intel Xeon), summing to 53 s.", "Its runs, timed or not, include those on the perfect crystal, and any on an element, but not those behind its hull of competing phases."]}}